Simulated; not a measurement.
{"formula": "BaAl4Se7", "space_group": "Pc", "property": "relaxed structure and ground state", "method": {"name": "SCAN", "program": "VASP 6.6.1", "in_general": "The crystal is relaxed with density functional theory in VASP, a plane-wave PAW code, using SCAN, a meta-GGA functional, with spin. DFT starts from a learned potential's guess (PET-MAD or PET-OMat) where that lies near the starting structure, and from the starting structure too where the guess goes far. A few collinear magnetic orders are tried wherever a moment survives, and the relaxation keeps the starting symmetry unless such an order lowers it. All this is at 0 K, for perfectly ordered crystals, without zero-point energy, spin–orbit coupling, a Hubbard U or long-range dispersion forces. VASP gives the energies, forces and stresses, and our own optimiser moves the atoms and the cell, with the stress corrected for the finite cutoff."}, "structure": {"cell": {"a": 7.673, "b": 6.565, "c": 14.798, "beta": 121.11}, "sites": [["Ba", "2a", 0, 0.1407, 0], ["Al", "2a", 0.0754, 0.3495, 0.3197], ["Al", "2a", 0.3315, 0.1312, 0.8231], ["Al", "2a", 0.5574, 0.342, 0.3051], ["Al", "2a", 0.5661, 0.4837, 0.0446], ["Se", "2a", 0.0072, 0.0043, 0.2719], ["Se", "2a", 0.2396, 0.4028, 0.5023], ["Se", "2a", 0.2413, 0.4735, 0.7412], ["Se", "2a", 0.4683, 0.0174, 0.227], ["Se", "2a", 0.5629, 0.134, 0.0067], ["Se", "2a", 0.7469, 0.4771, 0.7389], ["Se", "2a", 0.7759, 0.3563, 0.4899]], "relaxed_in": "SCAN", "starting_structure": "a measured one from the Crystallography Open Database", "before_relaxation": {"space_group": "Pc", "cell": {"a": 7.556, "b": 6.452, "c": 14.574, "beta": 121.23}, "sites": [["Ba", "2a", 0, 0.1407, 0], ["Al", "2a", 0.0733, 0.3463, 0.3164], ["Al", "2a", 0.3305, 0.1349, 0.8208], ["Al", "2a", 0.5577, 0.3379, 0.304], ["Al", "2a", 0.5623, 0.4901, 0.0431], ["Se", "2a", 0.0007, 0.0005, 0.2641], ["Se", "2a", 0.236, 0.3924, 0.5004], ["Se", "2a", 0.2373, 0.4784, 0.7371], ["Se", "2a", 0.472, 0.0114, 0.2268], ["Se", "2a", 0.5533, 0.1367, 0.0043], ["Se", "2a", 0.7458, 0.474, 0.7389], ["Se", "2a", 0.775, 0.353, 0.4914]]}}, "values": {"volume_Å3_per_atom": 26.59, "density_g_per_cm3": 4.15, "formation_energy_eV_per_atom": -1.27, "band_gap_eV": 2.94, "least_direct_gap_eV": 2.94, "magnetic_order": "none"}, "measured": ["Measured at 93 K: a = 7.556 Å, b = 6.452 Å, c = 14.574 Å and β = 121.23° (Mei et al., Dalton Transactions, 2011; COD 7015593). The relaxed volume is 5.0% larger. In the measured cell, the relaxed fractional coordinates put every atom within 0.08 Å of its measured place."], "notes_on_the_results": {"notes": ["Relaxed BaAl₄Se₇: space group Pc, 24 atoms in the primitive cell, 26.59 Å³ per atom, 4.15 g/cm³", "Neighbours: Ba has 11 Se at 3.41 to 4.12 Å [1 more Se at 4.27 Å]. Al1, Al2, Al3 and Al4 have 4 Se at 2.34 to 2.48 Å [AlSe₄ tetrahedron, angles 99 to 125°]. Se1, Se2 and Se4 have 2 Al at 2.34 to 2.37 Å (101 to 103° apart) and 2 Ba (1 at 3.51 to 3.53 and 1 at 4.01 to 4.12 Å). Se3 and Se6 have 3 Al at 2.42 to 2.48 Å and 1 Ba at 3.97 to 3.98 Å. Se5 has 2 Al at 2.36 Å (101° apart) and 1 Ba at 3.41 Å. Se7 has 2 Al at 2.36 and 2.39 Å (102° apart) and 2 Ba at 3.65 and 3.69 Å. The shortest Al–Al distance is 3.63 Å.", "Formation energy: −1.270 eV per atom, from bcc Ba (space group Im-3m), fcc Al (space group Fm-3m) and trigonal Se (space group P3_121).", "Magnetism: no moments survive from a start with parallel spins.", "Band gap (SCAN): 2.94 eV, direct, at the zone-boundary point k = (0, 0.5, 0). Here k is in the reciprocal axes of the conventional cell."]}, "run_times": {"this_calculation": ["The learned potential PET-MAD, first guess at the structure, which DFT may not use (24 atoms): 9 s on 4 vCPUs (AMD EPYC).", "VASP, SCAN single point (24 atoms, 8 k-points, spin-polarised, light settings): 6.3 min on 4 vCPUs (AMD EPYC).", "VASP, SCAN single point (24 atoms, 36 k-points): 3.0 min on 16 vCPUs (AMD EPYC).", "The learned potential PET-OMat, finite-difference Hessian to precondition DFT's relaxation (24 atoms): 10 s on 4 vCPUs (Intel Xeon).", "VASP, SCAN relaxation (24 atoms, 8 k-points, 3 steps): 4.4 min on 16 vCPUs (AMD EPYC).", "VASP, SCAN single point with band energies (24 atoms, 18 k-points, bands at 100 k-points): 13 min on 16 vCPUs (AMD EPYC).", "Together these used 5.8 vCPU-hours."]}}